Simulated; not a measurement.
{"formula": "Mn2B3", "space_group": "Cmcm", "property": "surface energy and work function", "of": {"face": "(1 3 1)", "termination": "B, with B at 0.12 Å and MnB at 0.23 Å beneath it as cut"}, "method": {"name": "r²SCAN on a slab", "program": "dft", "known_error": "In our r²SCAN tests on four faces of Fe and Ni, work functions were 0.25 to 1.0 eV too low, and Fe's mean surface energy matched measurement; other magnets' are untested."}, "notes": ["The slab was started in the crystal's magnetic order, and no other was tried at the face.", "The surface stress is rough: in our test on one face of a metal, it went from 0.8 to 1.9 N/m with the mesh and the thickness.", "The moments are sizes, for each element's outermost atoms, however deep those lie. Each is within a sphere whose radius is about 0.4 of its atom's shortest bond, so a change in that bond at the face changes the value by that alone.", "The slab is bare and stoichiometric. A learned potential (PET-OMat) chose its cut and starting positions, from which r²SCAN relaxed it. A reconstruction may have been missed, and no other thickness was tried.", "The remaining notes are on the crystal's structure and ground state.", "r²SCAN can give a metal moments that are too large, or that the real one lacks, and can choose the wrong order."], "caution": "The crystal's structure or ground state is in some doubt; see the notes after the results.", "values": {"surface_energy_J_per_m2": 1.89, "work_function_eV": 4.82, "tensile_surface_stress_averaged_over_directions_N_per_m": 3.8, "outer_atoms_move_out_from_slab_middle_A": {"B": -0.1}, "moment_within_spheres_of_topmost_atoms_μB": {"Mn": 3.0}, "their_moment_within_spheres_in_the_crystal_μB": {"Mn": 2.54}}, "structure": {"cell": {"a": 2.989, "b": 18.257, "c": 2.992}, "sites": [["Mn", "4c", 0, 0.0708, 0.25], ["Mn", "4c", 0, 0.7951, 0.25], ["B", "4c", 0, 0.3808, 0.25], ["B", "4c", 0, 0.4759, 0.25], ["B", "4c", 0, 0.6704, 0.25]], "relaxed_in": "r²SCAN", "starting_structure": "a calculated one from the Open Quantum Materials Database", "slab": {"atoms": 120, "thickness_A": 12.0, "surface_cell": {"a": 8.46, "b": 9.72, "gamma": 83.8}}}, "ground_state": {"method": "r²SCAN", "program": "dft", "energy_above_hull_meV_per_atom": 36, "magnetic_order": "antiferromagnetic", "kind_of_order_is_decided_in_this_method": false}, "notes_on_the_results": {"notes": ["The cut breaks 44.0 Mn–B (2.16 to 2.36 Å), 31.8 Mn–Mn (2.67 to 2.99 Å) and 7.3 B–B (1.74 to 1.76 Å) bonds per nm², for the two new faces together.", "The remaining notes are on the crystal's structure and ground state.", "The magnetic order is undecided, since the lowest states are too close to rank with confidence.", "In its magnetic order, a distortion shifts atoms by up to 0.02 Å, which is averaged out in the structure that is given."]}, "run_times": {"this_property": ["The learned potential PET-OMat, first guess at the structure, which DFT may not use (20 atoms): 7 s on 4 vCPUs (AMD EPYC).", "The learned potential PET-OMat, screening and relaxations of candidate slabs, 4 runs: from 51 s (at most 96 atoms, 1 face) to 2.6 min (at most 179 atoms, 6 faces) on 16 vCPUs, summing to 6.9 min.", "r²SCAN relaxation in a fixed cell, 3 runs (spin-polarised, cell with vacuum): from 45 s (40 atoms, 91 k-points, 5 steps) to 2.4 min (120 atoms, 20 k-points, 6 steps) on 16 vCPUs, summing to 4.8 min.", "r²SCAN single point (120 atoms, 42 k-points, spin-polarised, cell with vacuum): 10 s on one H100 GPU.", "r²SCAN single point, 5 runs (spin-polarised): from 54 s (20 atoms, 1,386 k-points) to 3.4 min (80 atoms, 60 k-points, cell with vacuum) on 16 vCPUs, summing to 7.6 min.", "Together these used 5.2 vCPU-hours and 10 s of an H100.", "These runs were for 3 cuts of its faces together."]}}